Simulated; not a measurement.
{"formula": "DyP5", "space_group": "P2_1/m", "property": "lattice thermal conductivity", "of": {"temperature_K": 300}, "method": {"name": "the phonons' Boltzmann equation with three-phonon, four-phonon and isotope scattering, and wave-like tunnelling between branches, on forces from r²SCAN", "program": "Our DFT code, phono3py 4.13 and FourPhonon 1.3, with our own scripts for the force constants", "known_error": "In our test of r²SCAN near 300 K on 44 crystals that are bonded in three dimensions, it lay typically 13% above single crystals' measured values and 50% above polycrystals', and one in ten was off by a factor of 2."}, "notes": ["The conductivity is a mean over directions, for the perfect lattice as it is at 0 K, whether or not that survives to this temperature.", "The force constants were fitted to the forces in 118 randomly displaced supercells, with Born charges found by perturbation theory in our DFT code with r²SCAN.", "The strongest bonds set the cubic forces' share, which says little of a loosely held atom.", "The carriers' medians are weighted by the heat that each mode carries, and that of the free path needn't be the product of the other two. These medians follow whichever modes still carry the heat, so more scattering can raise them.", "Branches are counted from the lowest at each wavevector.", "The phonons' mesh has 847 wavevectors, and a listed mode's share of the heat is that of all its equivalent wavevectors together. The modes nearest Γ also stand for the longer waves that the mesh misses, so their shares, and those of the lowest frequencies, depend on the mesh.", "Tunnelling between branches is in the conductivity, and is left out of the shares of the heat and of the medians.", "The grains' walls are taken to scatter every phonon. The values by axis within one grain include tunnelling.", "The 4f levels of Dy, which scatter phonons and hold heat in a real crystal, are left out.", "An element's sites are numbered in the order in which the structure lists them.", "Wavevectors q are in the reciprocal axes of the conventional cell.", "Our tests of these vibrations against measurement had no crystal with a partly filled 4f shell in the core.", "The remaining notes are on the crystal's structure and ground state.", "Dy is calculated as trivalent, with its 4f electrons held in the core, so their moment and levels are left out. Its PAW file is pslibrary's, regenerated with an added f projector that was set by agreement with VASP."], "caution": "The crystal's structure or ground state is in some doubt; see the notes after the results.", "structure": {"cell": {"a": 4.958, "b": 9.404, "c": 5.356, "beta": 102.34}, "sites": [["Dy", "2e", 0.0034, 0.25, 0.3476], ["P", "2e", 0.2795, 0.25, 0.8942], ["P", "4f", 0.2875, 0.529, 0.4035], ["P", "4f", 0.3845, 0.5921, 0.045]], "relaxed_in": "r²SCAN", "starting_structure": "a calculated one from the Materials Project"}, "values": {"conductivity_W_per_m_K": 7.6, "conductivity_by_axis_W_per_m_K": {"a": 6.2, "b": 9.0, "c": 7.9}, "principal_conductivities_W_per_m_K": [5.5, 8.2, 9.0], "isotopically_pure_conductivity_W_per_m_K": 7.6, "conductivity_in_100_nm_grains_W_per_m_K": 4.1, "conductivity_by_axis_within_one_100_nm_grain_W_per_m_K": {"a": 3.2, "b": 5.2, "c": 4.0}, "frequency_below_which_heat_is_carried_in_100_nm_grains_cm-1": {"50%": 71, "90%": 174}, "percent_of_heat_by_the_lowest_three_branches_in_100_nm_grains": 57, "lattice_thermal_diffusivity_mm2_per_s": 4.4, "isochoric_heat_capacity_MJ_per_m3_K": 1.73, "heat_carriers": {"median_free_path_nm": 80, "median_speed_km_per_s": 2.9, "median_lifetime_ps": 24, "percent_of_heat_capacity_that_carries_half_the_heat": 0.76}, "frequency_below_which_heat_is_carried_cm-1": {"50%": 52, "90%": 134}, "percent_of_heat_by_frequency_cm-1": {"0 to 40": 35, "40 to 60": 24, "60 to 80": 15, "80 to 100": 9, "100 to 120": 3, "120 to 140": 4, "140 to 160": 2, "160 to 180": 2, "over 180": 5}, "percent_of_heat_by_branch": {"1": 25, "2": 24, "3": 25, "4": 5, "5": 4, "6": 2, "7 to 36": 15}, "modes_that_carry_the_most_heat": [{"branch": 3, "at": "q = (0, 1/7, 0)", "equivalent_wavevectors": 2, "frequency_cm-1": 32, "speed_km_per_s": 6.0, "lifetime_ps": 140, "percent_of_heat": 4.2}, {"branch": 3, "at": "q = (0, 0, 1/11)", "equivalent_wavevectors": 2, "frequency_cm-1": 34, "speed_km_per_s": 5.7, "lifetime_ps": 72, "percent_of_heat": 2.4}, {"branch": 2, "at": "q = (0, 1/7, 1/11)", "equivalent_wavevectors": 4, "frequency_cm-1": 29, "speed_km_per_s": 3.7, "lifetime_ps": 110, "percent_of_heat": 2.3}, {"branch": 3, "at": "q = (0, 1/7, 1/11)", "equivalent_wavevectors": 4, "frequency_cm-1": 43, "speed_km_per_s": 5.4, "lifetime_ps": 44, "percent_of_heat": 2.1}, {"branch": 3, "at": "q = (1/11, 0, 0)", "equivalent_wavevectors": 2, "frequency_cm-1": 30, "speed_km_per_s": 4.9, "lifetime_ps": 78, "percent_of_heat": 2.0}, {"branch": 1, "at": "q = (1/11, 0, −1/11)", "equivalent_wavevectors": 2, "frequency_cm-1": 25, "speed_km_per_s": 3.2, "lifetime_ps": 180, "percent_of_heat": 1.8}, {"branch": 2, "at": "q = (1/11, 1/7, 0)", "equivalent_wavevectors": 4, "frequency_cm-1": 27, "speed_km_per_s": 3.3, "lifetime_ps": 85, "percent_of_heat": 1.6}, {"branch": 3, "at": "q = (1/11, 1/7, 0)", "equivalent_wavevectors": 4, "frequency_cm-1": 43, "speed_km_per_s": 5.3, "lifetime_ps": 33, "percent_of_heat": 1.6}], "heat_capacity_weighted_anharmonic_linewidth_percent_of_frequency": 0.9, "cubic_forces_at_classical_thermal_displacements_percent_of_harmonic": 16, "four_phonon_percent_of_heat_carrying_phonons_scattering": 3, "tunnelling_percent_of_conductivity": 1}, "ground_state": {"method": "r²SCAN", "program": "our DFT code", "energy_above_hull_meV_per_atom": 0, "magnetic_order_without_4f_moments": "none"}, "notes_on_the_results": {"notes": ["The direction of the lowest principal value lies 18° from the normal to b and c.", "The conductivity would be 4% higher without four-phonon scattering, and unchanged in the relaxation-time approximation.", "Our own correction for the longest sound waves, which phono3py's mesh samples poorly, gives 13% of the conductivity.", "By the fitted force constants, the lowest optical mode at Γ is 79 cm⁻¹, moving the atoms mostly along a, with 97% of its kinetic energy on Dy; and the lowest mode of the waves that double the cell, at q = (0, 1/2, 0), is 51 cm⁻¹, with 57% of its kinetic energy on Dy and 43% on P (17% on P2 and 16% on P3). A mode can be low because its atoms are heavy, so these shares needn't show which atom is held most loosely.", "A separate calculation of its harmonic spectrum, by frozen waves, found no imaginary mode at its own wavevectors.", "The remaining notes are on the crystal's structure and ground state.", "In r²SCAN, a gap as narrow as this crystal's is often half the real one, or less."]}, "run_times": {"this_property": ["Drawing of randomly displaced supercells: 2 s on 4 vCPUs (Intel Xeon).", "Our DFT code, r²SCAN single point, 122 runs: from 8 s (36 atoms, 24 k-points) to 55 s (36 atoms, 72 k-points) on 16 vCPUs, summing to 42 min.", "Our DFT code, r²SCAN DFPT permittivity and Born charges with their ground state (12 atoms, 108 k-points, 192-point k-mesh for the field's response in a reduced basis, 1,320-point k-mesh for the sum of the electric susceptibility): 2.2 min on 16 vCPUs (AMD EPYC).", "phono3py and FourPhonon, phonon Boltzmann transport with three-phonon scattering and randomly sampled four-phonon processes, after a fit of force constants to given forces (12 atoms, 847 three-phonon q-points): 9.2 min on 16 vCPUs (AMD EPYC).", "Together these used 14 vCPU-hours."]}}